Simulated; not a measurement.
{"formula": "NaMgIn2Cl5", "space_group": "Cmc2_1", "property": "electric field gradients and quadrupole couplings", "method": {"name": "r²SCAN+rVV10", "program": "dft", "known_error": "In our tests on 74 crystals, 83 quadrupole couplings of various elements lay typically 10% from the measured ones, and within 25% four times in five, though small ones can be far off."}, "notes": ["The gradients are for atoms at rest. Vzz is the tensor's principal value of largest size. A coupling is the size of eQVzz/h, for the isotope's tabulated quadrupole moment Q (Stone, IAEA, INDC(NDS)-0833, 2021). A site's number counts its element's sites in the structure's order.", "Spin–orbit coupling is left out, which can move the gradients at and beside In. In our tests it moved some heavy elements' by next to nothing, and Bi's in Bi₂Se₃ by over half.", "The remaining notes are on the crystal's structure and ground state.", "The gap of a halide in r²SCAN+rVV10 is typically 25 to 35% too narrow, by our tests."], "caution": "Some of these results are doubtful; see the notes after them.", "values": {"sites": {"Na": {"Vzz_1e21_V_per_m2": 0.92, "asymmetry": 0.82, "isotope": "23Na", "quadrupole_coupling_size_MHz": 2.31, "highest_NQR_line_MHz": 1.28}, "Mg": {"Vzz_1e21_V_per_m2": -0.42, "asymmetry": 0.2, "isotope": "25Mg", "quadrupole_coupling_size_MHz": 2.02, "highest_NQR_line_MHz": 0.6}, "In1": {"Vzz_1e21_V_per_m2": -3.28, "asymmetry": 0.57, "isotope": "115In", "quadrupole_coupling_size_MHz": 61.2, "highest_NQR_line_MHz": 9.92}, "In2": {"Vzz_1e21_V_per_m2": -6.81, "asymmetry": 0.17, "isotope": "115In", "quadrupole_coupling_size_MHz": 127, "highest_NQR_line_MHz": 21.1}, "Cl1": {"Vzz_1e21_V_per_m2": -5.79, "asymmetry": 0.34, "Vzz_axis": "at 20° to its shortest bond (to Na)", "isotope": "35Cl", "quadrupole_coupling_size_MHz": 11.4, "highest_NQR_line_MHz": 5.83}, "Cl2": {"Vzz_1e21_V_per_m2": -2.97, "asymmetry": 0.9, "Vzz_axis": "along a", "isotope": "35Cl", "quadrupole_coupling_size_MHz": 5.87, "highest_NQR_line_MHz": 3.3}, "Cl3": {"Vzz_1e21_V_per_m2": -2.98, "asymmetry": 0.69, "Vzz_axis": "towards a neighbouring Na", "isotope": "35Cl", "quadrupole_coupling_size_MHz": 5.88, "highest_NQR_line_MHz": 3.17}, "Cl4": {"Vzz_1e21_V_per_m2": -6.62, "asymmetry": 0.44, "Vzz_axis": "at 89° to its shortest bond (to Mg)", "isotope": "35Cl", "quadrupole_coupling_size_MHz": 13.1, "highest_NQR_line_MHz": 6.74}, "Cl5": {"Vzz_1e21_V_per_m2": 6.34, "asymmetry": 0.75, "Vzz_axis": "at 22° to its shortest bond (to Mg)", "isotope": "35Cl", "quadrupole_coupling_size_MHz": 12.5, "highest_NQR_line_MHz": 6.83}}}, "structure": {"cell": {"a": 3.71, "b": 16.363, "c": 15.648}, "sites": [["Na", "4a", 0, -0.0269, 0], ["Mg", "4a", 0, 0.325, 0.4381], ["In", "4a", 0, 0.2925, 0.159], ["In", "4a", 0, 0.4284, 0.7378], ["Cl", "4a", 0, 0.0456, 0.6757], ["Cl", "4a", 0, 0.1883, 0.5094], ["Cl", "4a", 0, 0.1337, 0.0437], ["Cl", "4a", 0, 0.2129, 0.8431], ["Cl", "4a", 0, 0.4749, 0.3895]], "relaxed_in": "r²SCAN+rVV10", "starting_structure": "a calculated one from the Alexandria database"}, "ground_state": {"method": "r²SCAN+rVV10", "program": "dft", "energy_above_hull_meV_per_atom": 62, "magnetic_order": "none"}, "notes_on_the_results": {"notes": ["By Löwdin's projections, Cl1's p orbital along the axis of Vzz holds 1.91 electrons, and the two across it 1.78 each on average; Cl4's p orbital along the axis of Vzz holds 1.95 electrons, and the two across it 1.87 each on average; Cl5's p orbital along the axis of Vzz holds 1.82 electrons, and the two across it 1.92 each on average. These counts move charge from anions to cations, so they compare only between sites with like neighbours, and to about 0.03 electron. In our tests an imbalance of under 0.2 electron followed the gradient poorly.", "Where the asymmetry is near 1, Vzz's sign and axis say little.", "The remaining notes are on the crystal's structure and ground state.", "The crystal's relaxation moved far from the starting structure."]}, "run_times": {"this_property": ["r²SCAN+rVV10 single point with electric field gradients (18 atoms, 80 k-points): 11 s on 16 vCPUs (Intel Xeon).", "r²SCAN+rVV10 single point (18 atoms, 80 k-points): 29 s on 16 vCPUs (Intel Xeon).", "Together these used 11 vCPU-minutes."]}}